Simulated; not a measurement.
{"formula": "BiSc2WO8", "space_group": "Cmmm", "property": "orbital make-up of the electronic states", "method": {"name": "r²SCAN, with Löwdin's projections of the states", "program": "our DFT code", "known_error": "In our tests on 61 crystals, our DFT code and VASP agreed within 0.05 eV on a centre and 1 point on a share nine times in ten, but another choice of orbitals often changes a share by 10 to 60% of itself, and typically moves a centre by 0.1 eV, or by 0.3 for an early metal's d and 0.7 for a metal's p."}, "notes": ["Our DFT code projects the states on free atoms' orbitals, made orthogonal by Löwdin's method, and our own script averages over energy, so counts and shares are approximate.", "A shell's centre is the mean energy of the middle 80% of its filled states, over all its element's atoms, and its marks are the means around their 10% and 90% points. Its count includes its share of the bonds, so a formally empty shell has one too.", "What a shell has below the lowest energy that is counted, as in the 2s bands of N, O and F, is left out, so its count can be short.", "Energies are from the Fermi level, and states are counted down to −12 eV, or −17 for Bi 6s. A shell may have gaps between its marks, so its centre is a mean and needn't be a level. Weight in a distant band can pull a mark far out, and the centre too.", "Densities of states are of both spins, and are converged to about 5%, except beside narrow peaks and in dips. Those at the Fermi level are averaged over about 0.1 eV, so beside a steep edge they take in its tail.", "The rest of the states lies in shells that aren't named, such as most elements' outer s, or in no orbital, as between the atoms. Most metals' empty p shells aren't projected on, so their neighbours' counts and shares take in part of that weight.", "The d shell of Sc is wide enough to take in part of the neighbours' states, so its weight in the filled states and at the Fermi level can be too high.", "These states are calculated without spin–orbit coupling, which would split Bi 6p and W 5d."], "structure": {"cell": {"a": 6.708, "b": 6.864, "c": 6.525}, "sites": [["Bi", "2a", 0, 0, 0], ["Sc", "4l", 0, 0.5, 0.2574], ["W", "2d", 0, 0, 0.5], ["O", "4g", 0.3178, 0, 0], ["O", "4h", 0.2869, 0, 0.5], ["O", "8n", 0, 0.1912, 0.2835]], "relaxed_in": "r²SCAN", "starting_structure": "a calculated one from the Alexandria database"}, "values": {"filled_shells": {"Bi 6s": {"electrons_per_atom": 1.4, "centre_eV": -8.75, "lower_mark_eV": -10.3, "upper_mark_eV": -0.8}, "Bi 6p": {"electrons_per_atom": 1.1, "centre_eV": -5.06, "lower_mark_eV": -6.4, "upper_mark_eV": -3.1}, "Sc 3d": {"electrons_per_atom": 1.1, "centre_eV": -3.75, "lower_mark_eV": -5.9, "upper_mark_eV": -2.1}, "W 5d": {"electrons_per_atom": 3.0, "centre_eV": -5.35, "lower_mark_eV": -6.4, "upper_mark_eV": -2.9}, "O 2p": {"electrons_per_atom": 4.9, "centre_eV": -3.4, "lower_mark_eV": -5.9, "upper_mark_eV": -1.7}}, "states_at_the_fermi_level_per_eV_per_atom": 0.14, "mean_states_per_eV_per_atom_in_ranges_from_the_fermi_level": {"−1.5 to 0 eV": 0.13, "−0.3 to 0 eV": 0.1, "0 to 0.3 eV": 0.14, "0 to 1.5 eV": 0.055}, "shares_at_the_fermi_level_percent": {"O 2p": 57, "Bi 6s": 22, "W 5d": 11, "Sc 3d": 5, "Bi 6p": 1, "the rest": 4}, "states_at_the_fermi_level_per_eV_per_atom_of_its_element": {"Bi 6s": 0.35, "Bi 6p": 0.018, "Sc 3d": 0.038, "W 5d": 0.18, "O 2p": 0.12}}, "ground_state": {"method": "r²SCAN", "program": "our DFT code", "energy_above_hull_meV_per_atom": 81, "magnetic_order": "none"}, "notes_on_the_results": {"notes": ["Within 1.5 eV of the Fermi level the density of states, per eV and atom and averaged over about 0.1 eV, is highest (0.40) at the lower end of that range. Within 1.5 eV of the Fermi level it is lowest (0.000) at the upper end of that range.", "The remaining notes are on the crystal's structure and ground state.", "The ground state's Fermi level lies about 1.0 eV below a gap of about 0.9 eV, with 1 hole between them for every 12 atoms."]}, "run_times": {"this_property": ["Our DFT code, r²SCAN single point with density of states (12 atoms, 384 k-points, 1,960-point k-mesh for the density of states): 25 s on 16 vCPUs (AMD EPYC)."]}}